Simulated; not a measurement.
{"formula": "AuNpI5", "space_group": "C2/c", "property": "Mössbauer parameters", "of": {"nucleus": "237Np"}, "method": {"name": "r²SCAN+rVV10", "program": "dft", "known_error": "In our tests its isomer shifts missed 6 measured ones by 6 mm/s on average, of a range of 92."}, "notes": ["The parameters are for atoms at rest. They are calculated with harder PAW data than usual. Velocities are for the γ ray of 59.54 keV. The coupling is eQVzz, for the ground level's tabulated quadrupole moment Q of +3886 mb (Stone, IAEA, INDC(NDS)-0833, 2021).", "The isomer shift is against NpAl₂, from the density at the nucleus by a straight line that is fitted to the measured shifts of 6 sites. So few sites, of which only one is in a metal, make the known error itself unsure. The one of Np(VI) was missed by 16 mm/s when it was left out of the fit. We haven't compared this nucleus's calculated couplings with measured ones.", "Spin–orbit coupling is left out, which can move the gradients at and beside Au, Np and I. In our tests it moved some heavy elements' by next to nothing, and Bi's in Bi₂Se₃ by over half.", "The gradients are those of the magnetic state, whose order, uneven filling of the orbitals or slight distortion can give a site a gradient or an asymmetry that the structure's symmetry forbids.", "The remaining notes are on the crystal's structure and ground state.", "A partly filled 5f shell has several states in r²SCAN, and a calculation can end in one that is up to 0.1 eV per atom above the lowest, with another gap and another ranking of the magnetic orders.", "The ground state's moments on neptunium are the spins alone, without the orbital moments that spin–orbit coupling brings. The real moments on neptunium, and their order, may be quite different, or they may vanish.", "r²SCAN puts the filled 5f levels of neptunium too high and the empty ones too low, so the real gap may be much wider than r²SCAN's, as it was by 1.5 to 2 eV in our tests of three dioxides.", "r²SCAN+rVV10 can choose the wrong magnetic order, or give one to a crystal that really has none."], "caution": "The crystal's structure or ground state is in some doubt; see the notes after the results.", "values": {"sites": {"Np": {"isomer_shift_mm_per_s": 6, "quadrupole_coupling_mm_per_s": null}}}, "structure": {"cell": {"a": 11.463, "b": 10.174, "c": 11.21, "beta": 117.37}, "sites": [["Au", "4e", 0, 0.5833, 0.25], ["Np", "4c", 0.25, 0.25, 0], ["I", "4e", 0, 0.8512, 0.25], ["I", "8f", 0.1201, 0.1981, 0.1653], ["I", "8f", 0.1722, 0.4641, 0.4737]], "relaxed_in": "r²SCAN+rVV10", "starting_structure": "a calculated one from the Alexandria database"}, "ground_state": {"method": "r²SCAN+rVV10", "program": "dft", "energy_above_hull_meV_per_atom": 86, "magnetic_order": "antiferromagnetic"}, "notes_on_the_results": {"notes": ["At Np the calculation gives a quadrupole coupling eQVzz of +44.84 mm/s, from Vzz = +22.9 towards a neighbouring I and η = 0.37, with Vzz in 10²¹ V/m².", "No quadrupole coupling is given as a value, since the f shell may be partly filled, and this calculation can't be relied on for which of its orbitals are filled.", "No hyperfine field is given, since at Np it usually comes mostly from the 5f electrons' orbital moment, which needs spin–orbit coupling.", "The remaining notes are on the crystal's structure and ground state.", "The ground state's band edges weren't searched for again with spin–orbit coupling, so its gap with that may be too wide."]}, "run_times": {"this_property": ["r²SCAN+rVV10 single point with electric field gradients (28 atoms, 36 k-points, spin-polarised, 800 eV cutoff): 15 min on 32 vCPUs (Intel Xeon)."]}}